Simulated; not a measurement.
{"property": "how strain changes a hop's barrier", "host": "bixbyite In2O3", "formula": "In2O3", "defect": "Ga on a site of In paired with a vacancy of In", "symbol": "Ga_In–v_In", "method": "Plane-wave PAW DFT, in a supercell of 160 sites with one k-point away from Γ, Gaussian smearing of 0.01 eV and no symmetry, at 0 K and without vibrations, dispersion or spin–orbit coupling. The starts are the lowest form and the highest saddle of the lowest path for long-range travel that a search with elastic bands had found in r²SCAN, without strain and with an older build. That path keeps the vacancy within 5.0 Å of the guest. r²SCAN relaxed the atoms to 0.005 eV/Å without strain, and to 0.01 at each strain of the series. The saddle, to twice those forces, came from a minimum-mode search that tested its curvature and order once but not its ends, and was mostly followed by relaxations across that mode and our own Newton steps along it. HSE06 and PBEsol each moved the atoms again, without strain. Each method has its own lattice and elastic constants, and its cutoff's middle is 570 eV in r²SCAN, 510 eV in HSE06 and 510 eV in PBEsol. Each relaxed cell was searched for lower electronic states. A strained one starts from the unstrained structure and magnetic order, so another form may come lower under strain. Dipoles come from the stress less the perfect supercell's, averaged over the defect's own symmetry. Charged formation energies have Kumagai and Oba's correction, with r²SCAN's static permittivity and its slope in the strain. Their dipoles take the band edge's own slope, in place of the program's estimated offset. A barrier is a plain difference of energies.", "known_error": "This kind missed its check against measurements. The main methods missed five measured migration volumes, all small, by 93% of their mean size on average. Only one was in a host with a gap, germanium, where r²SCAN has the right sign but over twice the size. No saddle's anisotropy was checked. A migration volume can depend on the supercell's size, mostly in oxides and Ge. In r²SCAN a larger supercell changed 13 of 77 migration volumes by over 10% and 0.5 Å³, with a median of 19% among those. Ten of them were among the 32 in oxides, and two among the five in Ge.", "definitions": "Strain and stress are positive in tension. The conventional cell's a lies along x and its b in the plane of x and y, and tensors are listed as xx, yy, zz, yz, xz and xy. The elastic dipole is minus the formation energy's slope in the strain, with the atoms' chemical potentials fixed. The relaxation volume is that energy's slope in the pressure, where 1 Å³ is 6.24 meV/GPa. It's the crystal's change of volume at a fixed number of sites. An atom's listed neighbours are only its nearest, and may leave out bonds that are over about a tenth longer. So these volumes and the series leave out the new site that a vacancy's atom may take elsewhere, which its formation volume and enthalpy would include. A charged defect's values depend on where its electrons go, and have the Fermi level tied to the valence band's top unless they name the conduction band. Where a strain splits either edge, dipoles and slopes take its mean. The barrier is the saddle's energy over the lowest form's, which needn't lie beside it, and leaves out the defect's formation. The migration dipole is the saddle's less the mean over the lowest form's orientations, and a positive migration volume means that pressure raises the barrier. Under biaxial strain the crystal is a film on the named plane with a free face, and under uniaxial stress a bar along the named direction with free sides, both by linear elasticity. Slopes are for the printed orientation under each equivalent plane or direction. The series takes at each sign the one that lowers the energy most, as if the defect could turn, and does so for the form and the saddle separately, so it gives the easiest copy of this hop, which needn't be enough for long-range travel. The barrier's slopes hold only while a strain splits the lowest form's orientations by less than kT.", "notes": ["Another form lay within 0.15 eV of the lowest, and could fall below it under strain.", "This charge needn't be the stable one at a given Fermi level.", "In r²SCAN the correction for the charge's images gives +3 Å³ of the relaxation volume of the lowest form, which is less sure for that.", "In r²SCAN the correction for the charge's images gives +3 Å³ of the relaxation volume of the saddle, which is less sure for that."], "host_crystal": {"space_group": "Ia-3", "a_b_c_Å": {"r²SCAN": [10.157, 10.157, 10.157], "HSE06": [10.139, 10.139, 10.139], "PBEsol": [10.161, 10.161, 10.161]}, "volume_per_atom_Å3": {"r²SCAN": 13.1, "HSE06": 13.03, "PBEsol": 13.11}, "bulk_modulus_GPa": {"r²SCAN": 169, "HSE06": 171, "PBEsol": 159}, "elastic_constants_in_r²SCAN_GPa": {"C11": 254, "C12": 127, "C44": 65}, "band_gap_eV": {"r²SCAN": 1.67, "HSE06": 2.64, "PBEsol": 1.04}, "gap_under_pressure_meV_per_GPa": {"r²SCAN": 33.7, "HSE06": 37.1, "PBEsol": 33.1}}, "lowest_form": {"charge": -3, "net_spin_μB": 0, "structure_in_r²SCAN": {"point_group_within_0.1_Å": "1", "in_words": "One Ga has 6 O at 1.90 to 2.16 Å, and lies on a site of In, which in the perfect crystal has 6 neighbours at a mean 2.18 Å. A site of In, which in the perfect crystal has 6 neighbours at a mean 2.19 Å, is empty, with 2 O at 2.23 to 2.27 Å and 4 O at 2.45 to 2.57 Å from its middle. The host's other largest moves are O by 0.42 Å and O by 0.36 Å.", "nearest_atoms_Å": ["Ga -1.25 0.00 -1.09", "O -0.64 1.40 0.04", "O -0.17 -1.46 -0.42", "O 0.04 0.85 -2.46", "O -2.68 -0.85 0.17", "O -2.21 -1.28 -2.49", "O -2.63 1.36 -2.05", "O 0.09 -1.01 2.70", "O 2.44 1.04 2.72", "O 2.98 -1.47 0.15", "O 2.60 1.61 -0.29"]}, "Bader_charges_and_volumes_in_r²SCAN": "Ga +1.99 e and 7.7 Å³; the perfect host's In +1.96 e and 12.3 Å³; the perfect host's O -1.30 e and 13.6 Å³", "elastic_dipole_eV": {"r²SCAN": [-1.7, -4.9, -0.8, 0.4, 0.5, -1.7], "HSE06": [0.0, -3.2, 1.0, 0.5, 0.4, -1.6], "PBEsol": [-2.0, -4.9, -1.3, 0.5, 0.4, -1.4]}, "relaxation_volume_Å3": {"r²SCAN": -2.3, "HSE06": -0.7, "PBEsol": -2.7}, "relaxation_volume_with_the_Fermi_level_at_the_conduction_band_Å3": {"r²SCAN": -18.6, "HSE06": -18.5, "PBEsol": -18.6}}, "saddle": {"charge": -3, "net_spin_μB": 0, "structure_in_r²SCAN": {"point_group_within_0.1_Å": "1", "in_words": "One Ga has 6 O at 1.91 to 2.21 Å, and lies on a site of In, which in the perfect crystal has 6 neighbours at a mean 2.19 Å. One In lies between the sites, with 1 O at 1.97 Å and 2 O at 2.12 Å. A site of In, which in the perfect crystal has 6 neighbours at a mean 2.19 Å, is empty, with 2 O at 2.13 to 2.25 Å and 4 O at 2.44 to 2.52 Å from its middle. A site of In, which in the perfect crystal has 6 neighbours at a mean 2.19 Å, is empty, with 6 O at 2.13 to 2.43 Å from its middle. The host's other largest moves are O by 0.46 Å, O by 0.34 Å, O by 0.32 Å and O by 0.32 Å.", "nearest_atoms_Å": ["Ga -0.73 1.93 -0.77", "In -0.04 -1.03 0.38", "O 0.16 1.15 -2.27", "O 0.30 0.90 0.54", "O -2.19 0.67 -0.25", "O -1.82 2.92 -2.21", "O -1.76 -2.22 0.06", "O -1.83 3.28 0.44", "O 0.54 -1.80 2.27", "O 0.64 -1.83 -1.93", "O 0.81 3.34 -0.05", "O 2.76 -1.92 0.15", "O -1.93 1.04 2.89", "O -2.37 -1.95 3.02", "O 3.29 0.64 -2.79", "O 3.43 1.10 0.27"]}, "Bader_charges_and_volumes_in_r²SCAN": "Ga +1.99 e and 7.8 Å³; In +1.87 e and 14.7 Å³", "elastic_dipole_eV": {"r²SCAN": [-2.9, 3.8, -9.2, -1.3, 3.9, 3.1], "HSE06": [-0.9, 6.0, -7.1, -1.4, 4.2, 2.7], "PBEsol": [-3.2, 3.0, -8.8, -1.3, 3.6, 2.9]}, "relaxation_volume_Å3": {"r²SCAN": -2.6, "HSE06": -0.7, "PBEsol": -3.0}, "relaxation_volume_with_the_Fermi_level_at_the_conduction_band_Å3": {"r²SCAN": -18.8, "HSE06": -18.5, "PBEsol": -18.9}}, "hop": {"largest_moves_between_its_ends": "In by (-2.8, -0.3, 2.4) Å", "barrier_eV": {"r²SCAN": 1.9, "HSE06": 1.93, "PBEsol": 1.83}, "migration_dipole_eV": {"r²SCAN": [-0.3, 6.4, -6.7, -1.3, 3.9, 3.1], "HSE06": [-0.1, 6.8, -6.3, -1.4, 4.2, 2.7], "PBEsol": [-0.4, 5.8, -6.0, -1.3, 3.6, 2.9]}, "migration_volume_Å3": {"r²SCAN": -0.2, "HSE06": 0.1, "PBEsol": -0.2}, "slopes_of_the_barrier": {"meV_per_%_of_biaxial_strain": {"(0 0 1)": {"r²SCAN": -127, "HSE06": -129, "PBEsol": -114}, "(0 1 0)": {"r²SCAN": 133, "HSE06": 131, "PBEsol": 123}, "(1 0 0)": {"r²SCAN": 0, "HSE06": -6, "PBEsol": -2}}, "meV_per_%_of_strain_under_uniaxial_stress": {"[1 1 0]": {"r²SCAN": -84, "HSE06": -79, "PBEsol": -76}, "[1 -1 0]": {"r²SCAN": -3, "HSE06": -8, "PBEsol": 0}, "[1 0 -1]": {"r²SCAN": 97, "HSE06": 100, "PBEsol": 90}, "[1 0 1]": {"r²SCAN": -7, "HSE06": -12, "PBEsol": -7}, "[0 1 -1]": {"r²SCAN": -17, "HSE06": -21, "PBEsol": -18}, "[0 1 1]": {"r²SCAN": 17, "HSE06": 17, "PBEsol": 17}}}, "classical_rates_with_an_assumed_prefactor_of_1e13_per_s": {"at_400_°C": {"log10_of_hops_per_s": {"r²SCAN": -1.2, "HSE06": -1.5, "PBEsol": -0.7}, "factor_at_1_GPa_of_pressure": {"r²SCAN": 1.0, "HSE06": 0.99, "PBEsol": 1.0}, "range_of_the_methods_in_decades": 0.7}}}, "agreement_of_the_methods": "Each of the defect's volumes and slopes has 3 methods. Of the 11 that aren't close to zero, they agree on every sign, and their range is a median 10% of the largest size.", "series_in_r²SCAN": {"hydrostatic_pressure": {"volume_change_%": [-1.5, 0.0, 1.5], "pressure_GPa": [2.63, 0.0, -2.44], "lowest_form": {"mean_distance_from_Ga_to_its_5_nearest_O_Å": [2.012, 2.022, 2.032], "mean_distance_from_an_empty_site_of_In_to_its_neighbours_Å": [2.402, 2.428, 2.454]}, "saddle": {"mean_distance_from_Ga_to_its_5_nearest_O_Å": [2.006, 2.011, 2.014], "mean_distance_from_an_empty_site_of_In_to_its_neighbours_less_any_that_has_left_its_site_Å": [2.328, 2.348, 2.369]}, "barrier_eV": [1.896, 1.901, 1.902]}, "biaxial_strain_on_(0 0 1)_unless_another_is_named": {"strain_%": [-2.0, -1.0, 0.0, 1.0, 2.0], "stress_GPa": [-5.35, -2.6, 0.0, 2.47, 4.81], "volume_change_per_unit_strain": 1.0, "lowest_form": {"plane": ["(0 0 1)", "(0 0 1)", null, "(0 1 0)", "(0 1 0)"], "mean_distance_from_Ga_to_its_5_nearest_O_Å": [2.002, 2.011, 2.022, 2.02, 2.017], "mean_distance_from_an_empty_site_of_In_to_its_neighbours_Å": [2.398, 2.413, 2.428, 2.448, 2.468]}, "saddle": {"plane": ["(0 1 0)", "(0 1 0)", null, "(0 0 1)", "(0 0 1)"], "mean_distance_from_Ga_to_its_5_nearest_O_Å": [2.004, 2.008, 2.011, 2.013, 2.016], "mean_distance_from_an_empty_site_of_In_to_its_neighbours_less_any_that_has_left_its_site_Å": [2.321, 2.334, 2.348, 2.364, 2.378]}, "barrier_eV": [1.694, 1.8, 1.901, 1.796, 1.69]}, "uniaxial_stress_along_[1 1 0]_unless_another_is_named": {"strain_%": [-1.0, 0.0, 1.0], "stress_GPa": [-1.76, 0.0, 1.7], "volume_change_per_unit_strain": 0.34, "lowest_form": {"direction": ["[1 1 0]", null, "[1 0 1]"], "mean_distance_from_Ga_to_its_5_nearest_O_Å": [2.014, 2.022, 2.019], "mean_distance_from_an_empty_site_of_In_to_its_neighbours_Å": [2.421, 2.428, 2.435]}, "saddle": {"direction": ["[1 0 -1]", null, "[1 1 0]"], "mean_distance_from_Ga_to_its_5_nearest_O_Å": [2.009, 2.011, 2.007], "mean_distance_from_an_empty_site_of_In_to_its_neighbours_less_any_that_has_left_its_site_Å": [2.343, 2.348, 2.35]}, "barrier_eV": [1.841, 1.901, 1.835]}}, "run_times": ["r²SCAN relaxation and search for lower states of the perfect supercell, in the DFT code (160 atoms): 91 s on 16 vCPUs (AMD EPYC).", "r²SCAN relaxation and search for lower states, in the DFT code (159 atoms): 96 s on 16 vCPUs (AMD EPYC).", "r²SCAN relaxations and searches for lower states under strain of the perfect supercell, in the DFT code, 6 runs (160 atoms): 141 to 301 s each on 16 vCPUs (AMD EPYC).", "r²SCAN relaxations and searches for lower states under strain, in the DFT code (159 atoms): 628 s on 16 vCPUs (AMD EPYC).", "r²SCAN saddle search and search for lower states, in the DFT code (159 atoms): 684 s on 16 vCPUs (Intel Xeon).", "r²SCAN saddle searches and searches for lower states under strain, in the DFT code (159 atoms): 2,120 s on 16 vCPUs (Intel Xeon).", "HSE06 relaxation and search for lower states of the perfect supercell, in the DFT code (160 atoms): 33 s on one H200.", "HSE06 relaxation and search for lower states, in the DFT code (159 atoms): 37 s on one H200.", "HSE06 saddle search and search for lower states, in the DFT code (159 atoms): 35 s on one H200.", "PBEsol relaxation and search for lower states of the perfect supercell, in the DFT code (160 atoms): 94 s on 8 vCPUs (AMD EPYC).", "PBEsol relaxation and search for lower states, in the DFT code (159 atoms): 92 s on 8 vCPUs (AMD EPYC).", "PBEsol saddle search and search for lower states, in the DFT code (159 atoms): 192 s on 8 vCPUs (Intel Xeon)."]}